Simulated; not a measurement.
{"formula": "GaSn2", "space_group": "C2/m", "property": "Mössbauer parameters", "of": {"nucleus": "119Sn"}, "method": {"name": "r²SCAN", "program": "dft", "known_error": "In our tests its isomer shifts missed 27 measured ones by 0.12 mm/s on average, and its splittings were typically a quarter off, and too large for tin(II)."}, "notes": ["The parameters are for atoms at rest. Velocities are for the γ ray of 23.87 keV. The splitting has the sign of eQVzz, for the excited level's tabulated quadrupole moment Q of −132 mb (Stone, IAEA, INDC(NDS)-0833, 2021).", "The isomer shift is against CaSnO₃ or SnO₂, from the density at the nucleus by a straight line that is fitted to the measured shifts of 27 sites. How well it ranks similar crystals hasn't been tested.", "Spin–orbit coupling is left out, which can move the gradients at and beside Sn. In our tests it moved some heavy elements' by next to nothing, and Bi's in Bi₂Se₃ by over half.", "The remaining notes are on the crystal's structure and ground state.", "r²SCAN puts grey tin, the reference for Sn, about 0.1 eV per atom too far below white tin, the metal (against the real difference in Mehl et al., arXiv:2010.07168). So a metal's formation energy can be about 0.1 eV too high for each Sn atom, as our fit to measured intermetallics also finds, with a wide scatter. That changes its energy above the hull only where elemental Sn is a competing phase."], "caution": "The crystal's structure or ground state is in some doubt; see the notes after the results.", "structure": {"cell": {"a": 5.426, "b": 4.287, "c": 6.941, "beta": 113.06}, "sites": [["Ga", "2a", 0, 0, 0], ["Sn", "4i", 0.2754, 0, 0.6937]], "relaxed_in": "r²SCAN", "starting_structure": "a calculated one from the Alexandria database"}, "values": {"sites": {"Sn": {"isomer_shift_mm_per_s": 2.8, "quadrupole_splitting_mm_per_s": -0.48, "Vzz_1e21_V_per_m2": 5.55, "asymmetry": 0.54, "Vzz_axis": "at 78° to its shortest bond (to Ga)"}}}, "ground_state": {"method": "r²SCAN", "program": "dft", "energy_above_hull_meV_per_atom": 214, "magnetic_order": "none"}, "notes_on_the_results": {"notes": ["By Löwdin's projections, Sn's valence shell holds 1.58 s and 2.26 p electrons, of which the p orbital along the axis of Vzz holds 0.71 electrons, and the two across it 0.78 each on average. These counts move charge from anions to cations, so they compare only between sites with like neighbours, and to about 0.03 electron. In our tests an imbalance of under 0.2 electron followed the gradient poorly. In a few test crystals an s electron was worth about +3.6 mm/s of shift, and a p electron −0.4.", "The remaining notes are on the crystal's structure and ground state.", "The crystal's relaxation moved far from the starting structure.", "Started from a learned potential's guess instead, DFT relaxes the crystal into another form, with space group P-3m1 and 25.05 Å³ per atom, which is 65 meV per atom lower, and which the energy above the hull doesn't count."]}, "run_times": {"this_property": ["r²SCAN single point with electric field gradients, 2 runs (3 atoms): 10 s (5,760 k-points) and 34 s (14,157 k-points) on 16 vCPUs (AMD EPYC).", "r²SCAN single point (3 atoms, 2,880 k-points): 42 s on 4 vCPUs (AMD EPYC).", "Together these used 15 vCPU-minutes."]}}